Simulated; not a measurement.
{"formula": "Ba(N3)2", "space_group": "P2_1/m", "property": "the electronic and static permittivities, Born charges and optical vibrations at Γ", "method": {"name": "the dielectric response, starting from the crystal as relaxed in B3LYP", "program": "our DFT code", "run_in": "B3LYP", "as_run": ["Our DFT code calculated the response to a field and the vibrations at Γ by perturbation theory in B3LYP, for the relaxed crystal. The force constants come from a coarser k-mesh than usual, and are corrected by the change that r²SCAN shows between the two."], "by_quantity": ["birefringence: B3LYP, of the electrons alone, at long wavelengths; in size", "refractive index: B3LYP, of the electrons alone, at long wavelengths"], "in_general": "Perturbation theory gives the electronic permittivity and, except in most magnets, the Born charges. Where it can't take the ground state's functional, another stands in. Harmonic vibrations give the ions' part. Against measurements, r²SCAN's electronic permittivity was typically 5% off (HSE06's 2%), at worst 31% high or 66% low, and the top frequency 3%. Across 120 crystals, r²SCAN's static permittivity was typically 4% off below 20, and 21% above. Our DFT code gives the electrons' response and force constants. A repeat uses VASP. Our own scripts take slopes where runs give only forces or Berry phases, impose symmetry and sum rules, find the modes, and apply Gonze and Lee's formulas."}, "notes": ["Our DFT code calculated the response to a field and the vibrations at Γ by perturbation theory in B3LYP, for the relaxed crystal. The force constants come from a coarser k-mesh than usual, and are corrected by the change that r²SCAN shows between the two."], "values": {"electronic_permittivity": 2.75, "static_permittivity": 7.6, "refractive_index": 1.658, "birefringence": 0.294, "lowest_optical_vibration_at_Γ_in_cm⁻¹": 45, "highest_vibration_at_Γ_without_the_longitudinal_shift_in_cm⁻¹": 2206, "highest_vibration_at_Γ_with_the_longitudinal_shift_in_cm⁻¹": 2253}, "structure": {"cell": {"a": 5.539, "b": 4.44, "c": 9.842, "beta": 99.04}, "sites": [["Ba", "2e", 0.1739, 0.25, 0.2195], ["N", "2e", 0.1415, 0.25, 0.9024], ["N", "2e", 0.348, 0.25, 0.8885], ["N", "2e", 0.5531, 0.25, 0.877], ["N", "2e", 0.7131, 0.25, 0.3414], ["N", "2e", 0.7445, 0.25, 0.4615], ["N", "2e", 0.7756, 0.25, 0.5819]], "relaxed_in": "B3LYP", "starting_structure": "a measured one from the Crystallography Open Database"}, "notes_on_the_results": {"notes": ["Electronic permittivity ε∞, with the ions held: 2.22 along b, and from 2.84 to 3.18 in the plane of a and c, with a mean of 2.75. Well below the gap and above the vibrations, the mean gives a refractive index of 1.658, and the birefringence is 0.294.", "Born charges in e, as means over directions, with their range over an element's sites: Ba +2.84, N −1.59 to +1.48.", "Static permittivity, with the ions free and the cell held: 5.78 along b, and from 8.12 to 8.84 in the plane of a and c, with a mean of 7.58. Of the 4.83 that the ions add to the mean, 1.54 comes from the vibration at 109 cm⁻¹ (kinetic energy 66% N and 34% Ba), 1.48 from that at 132 cm⁻¹ (70% N and 30% Ba) and 0.60 from that at 109 cm⁻¹ (81% N and 19% Ba). The lowest vibration that adds 0.1 or more is at 101 cm⁻¹ (91% N), and adds 0.33. The polar vibrations' mean frequency, weighted by what each adds and taken over inverse squares, is 121 cm⁻¹.", "Optical vibrations at Γ, without the longitudinal shift, run from 45 to 2206 cm⁻¹, and number 39. The lowest one's kinetic energy is 76% Ba and 24% N, and the highest one's 100% N. With the field that a long polar wave brings, the highest frequency in any direction is 2253 cm⁻¹."]}, "run_times": {"this_calculation": ["Our DFT code, B3LYP DFPT Γ-point phonons with their ground state (14 atoms, 18 k-points): 12 min on 16 vCPUs (AMD EPYC).", "Our DFT code, r²SCAN DFPT Γ-point phonons with their ground state, 2 runs (14 atoms): 84 s (18 k-points) and 95 s (50 k-points) on 16 vCPUs.", "Our DFT code, B3LYP single point (14 atoms, 12 k-points): 15 s on 16 vCPUs (AMD EPYC).", "Our DFT code, B3LYP DFPT permittivity and Born charges with their ground state (14 atoms, 12 k-points): 2.8 min on 16 vCPUs (AMD EPYC).", "Together these used 4.7 vCPU-hours."]}}